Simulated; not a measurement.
{"formula": "Ba2Sr6Au", "space_group": "Fm-3m", "property": "relaxed structure and formation energy", "method": {"name": "r²SCAN", "program": "dft", "known_error": "On alloys and other crystals with few anions or none in our tests, it missed measured formation enthalpies by 0.05 eV per atom and volumes by 1.5% on average. Its competing phases and elements may have used any of our builds. Put on one zero, their energies agreed within 0.13 meV per atom in nine of ten, but about one magnetic run in fifty ended in another state."}, "notes": ["A learned potential took the relaxation's first steps, and DFT finished it. No distortion of lower symmetry was looked for, except any that an order of spins or orbitals brings, so the crystal may be unstable against one.", "The values with spin–orbit coupling rest on a further run, with no atom moved and the spins started along c. All the others leave it out.", "The hull is built from a list of measured and predicted phases of these elements, in the same method. Most of those were relaxed by a learned potential and then loosely by DFT, which in a few left the potential's cell as it was.", "In our tests the cohesive energies of 22 transition metals missed by 0.4 eV per atom on average, and a compound carries its elements' errors in proportion.", "The states at the Fermi level are averaged over about 0.1 eV.", "The formation energy is relative to bcc Ba, fcc Sr (ferromagnetic in r²SCAN, unlike the real metal; the moments lower that metal by about 8 meV per Sr atom) and fcc Au.", "Our list of phases has no other structure of this formula, so none was compared.", "r²SCAN can give a metal moments that are too large, or that the real one lacks, and can choose the wrong order."], "values": {"formation_energy_eV_per_atom": -0.21, "energy_above_hull_meV_per_atom": 0, "cohesive_energy_eV_per_atom": 2.24, "band_gap_eV": 0.0, "states_at_fermi_level_per_eV_per_atom": 1.12, "unenhanced_sommerfeld_coefficient_mJ_per_K2_per_mol_of_atoms": 2.64, "density_g_per_cm3": 3.39, "volume_Å3_per_atom": 54.35, "magnetic_order": "ferromagnetic", "kind_of_order_is_decided_in_this_method": true, "net_moment_μB_per_formula_unit": 0.23, "formation_energy_with_spin_orbit_eV_per_atom": -0.212, "band_gap_with_spin_orbit_eV": 0.0, "states_at_fermi_level_with_spin_orbit_per_eV_per_atom": 1.03, "dimensions_of_bonding": 3, "is_polar": false, "nearest_neighbours_Å": {"Sr–Au": 3.11, "Ba–Sr": 4.42}, "neighbours": {"Ba": "12 Sr at 4.42 Å [cuboctahedron]", "Sr": "1 Au at 3.11 Å, 8 Sr (4 at 4.40 and 4 at 4.44 Å) and 4 Ba at 4.42 Å", "Au": "6 Sr at 3.11 Å [octahedron]"}, "lowest_mixture_of_other_formulas": [{"formula": "Sr5Au2", "space_group": "C2/c", "share_of_atoms": 0.389, "formation_energy_eV_per_atom": -0.513, "structure_is_by_analogy": true}, {"formula": "BaSr17", "space_group": "C2/m", "share_of_atoms": 0.379, "formation_energy_eV_per_atom": -0.006, "structure_is_by_analogy": true}, {"formula": "Ba13Sr2", "space_group": "P-1", "share_of_atoms": 0.232, "formation_energy_eV_per_atom": -0.022, "structure_is_from": "Alexandria"}], "energy_above_that_mixture_meV_per_atom": -3}, "structure": {"cell": {"a": 12.507}, "sites": [["Ba", "8c", 0.25, 0.25, 0.25], ["Sr", "24e", 0.2488, 0, 0], ["Au", "4a", 0, 0, 0]], "relaxed_in": "r²SCAN", "before_relaxation": {"source": "a calculated one from the Alexandria database", "space_group": "Fm-3m", "cell": {"a": 12.387}, "sites": [["Ba", "8c", 0.25, 0.25, 0.25], ["Sr", "24e", 0.2505, 0, 0], ["Au", "4a", 0, 0, 0]]}}, "notes_on_the_results": {"notes": ["The relaxed crystal is itself among the listed phases, one from Alexandria."]}, "run_times": {"relaxation_and_ground_state": ["The learned potential PET-MAD, first guess at the structure, which DFT may not use (9 atoms): 11 s on 4 vCPUs (AMD EPYC).", "r²SCAN single point, 6 runs: from 7 s (9 atoms, 4×4×4 k-mesh, light settings) to 2.4 min (18 atoms, 32 k-points, spin-polarised, light settings) on 4 vCPUs (AMD EPYC), summing to 4.4 min.", "r²SCAN relaxation, 5 runs (9 atoms): from 10 s (6×6×6 k-mesh, 3 steps) to 47 s (6×6×6 k-mesh, spin-polarised, 3 steps) on 16 vCPUs (AMD EPYC), summing to 2.1 min.", "r²SCAN single point with band energies, 2 runs (9 atoms, 6×6×6 k-mesh, spin-polarised): 33 s (bands at 20 k-points) and 38 s (bands at 32 k-points) on 16 vCPUs (AMD EPYC).", "r²SCAN single point with density of states (9 atoms, 4×4×4 k-mesh, 8×8×8 k-mesh for the density of states, spin-polarised): 26 s on 16 vCPUs (AMD EPYC).", "r²SCAN+SOC single point with density of states (9 atoms, 4×4×4 k-mesh, 8×8×8 k-mesh for the density of states): 1.7 min on 16 vCPUs (AMD EPYC).", "Together these used 1.7 vCPU-hours."]}}